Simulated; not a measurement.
{"formula": "CaIrP", "space_group": "I4_1md", "property": "relaxed structure and formation energy", "method": {"name": "r²SCAN", "program": "our DFT code", "known_error": "On compounds other than oxides and halides in our tests, it missed measured formation enthalpies by 0.06 eV per atom and volumes by 1.6% on average. Its competing phases and elements may have used any of our builds. Put on one zero, their energies agreed within 0.13 meV per atom in nine of ten, but about one magnetic run in fifty ended in another state."}, "notes": ["A learned potential took the relaxation's first steps, and DFT finished it. No distortion of lower symmetry was looked for, except any that an order of spins or orbitals brings, so the crystal may be unstable against one.", "The values with spin–orbit coupling rest on a further run, with no atom moved. All the others leave it out. In our tests on six compounds, our DFT code and VASP differed by 0.01 eV per atom on average in the coupling's effect on the formation energy.", "The hull is built from a list of measured and predicted phases of these elements, in the same method. Most of those were relaxed by a learned potential and then loosely by DFT, which in a few left the potential's cell as it was.", "In our tests the cohesive energies of 22 transition metals missed by 0.4 eV per atom on average, and a compound carries its elements' errors in proportion.", "The states at the Fermi level are averaged over about 0.1 eV.", "The formation energy is relative to fcc Ca, fcc Ir and black P (measured enthalpies usually start from red P or else from white P, which lies higher)."], "structure": {"cell": {"a": 4.162, "c": 13.241}, "sites": [["Ca", "4a", 0, 0, 0], ["Ir", "4a", 0, 0, 0.413], ["P", "4a", 0, 0, 0.585]], "relaxed_in": "r²SCAN", "before_relaxation": {"source": "a calculated one, made by putting other elements into a structure from the Materials Project or the Crystallography Open Database and relaxing it with the learned potential PET-OMat", "space_group": "I4_1md", "cell": {"a": 4.21, "c": 13.278}, "sites": [["Ca", "4a", 0, 0, 0], ["Ir", "4a", 0, 0, 0.4131], ["P", "4a", 0, 0, 0.5848]]}}, "values": {"formation_energy_eV_per_atom": -1.07, "energy_above_hull_meV_per_atom": 62, "cohesive_energy_eV_per_atom": 5.27, "band_gap_eV": 0.0, "states_at_fermi_level_per_eV_per_atom": 0.45, "unenhanced_sommerfeld_coefficient_mJ_per_K2_per_mol_of_atoms": 1.06, "density_g_per_cm3": 7.62, "volume_Å3_per_atom": 19.11, "magnetic_order": "none", "formation_energy_with_spin_orbit_eV_per_atom": -1.056, "band_gap_with_spin_orbit_eV": 0.0, "states_at_fermi_level_with_spin_orbit_per_eV_per_atom": 0.39, "dimensions_of_bonding": 3, "is_polar": true, "nearest_neighbours_Å": {"Ir–P": 2.28, "Ca–Ir": 3.0}, "neighbours": {"Ca": "6 Ir (2 at 3.00 and 4 at 3.16 Å) and 6 P (2 at 3.02 and 4 at 3.15 Å) [CaP₆ trigonal prism]", "Ir": "3 P (1 at 2.28 and 2 at 2.32 Å) and 6 Ca (2 at 3.00 and 4 at 3.16 Å) [IrP₃ trigonal plane]", "P": "3 Ir (1 at 2.28 and 2 at 2.32 Å) and 6 Ca (2 at 3.02 and 4 at 3.15 Å)"}, "shortest_distances_of_other_pairs_Å": {"Ca–Ca": 3.91, "Ir–Ir": 3.91}, "lowest_mixture_of_other_formulas": [{"formula": "Ca4Ir8P7", "space_group": "P2_1/m", "share_of_atoms": 0.603, "formation_energy_eV_per_atom": -1.003, "structure_is_from": "the Materials Project"}, {"formula": "Ca3P2", "space_group": "C2/m", "share_of_atoms": 0.278, "formation_energy_eV_per_atom": -1.334, "structure_is_from": "OQMD"}, {"formula": "CaIr2", "space_group": "P6_3/mmc", "share_of_atoms": 0.119, "formation_energy_eV_per_atom": -0.545, "structure_is_by_analogy": true}], "energy_above_that_mixture_meV_per_atom": -30}, "notes_on_the_results": {"notes": ["Through its 6 P, Ca shares faces with 2 Ca, edges with 6 Ca and 6 Ir, and corners with 12 Ca (Ca–P–Ca 136 to 138°) and 6 Ir. Through its 3 P, Ir shares edges with 6 Ca, and corners with 6 Ca and 6 Ir (Ir–P–Ir 116 to 127°).", "The crystal lies 62 meV per atom above another structure of this formula, one built by analogy with a form of SrIrP, in space group P2_13. That structure has a formation energy of −1.132 eV per atom and 19.7 Å³ per atom, and is listed with 12 atoms in its primitive cell. On its own mesh of k-points, that structure's gap is zero in r²SCAN.", "No lower state came from starting with parallel spins."]}, "run_times": {"relaxation_and_ground_state": ["Our DFT code, r²SCAN single point, 5 runs (6 atoms): from 6 s (288 k-points, light settings) to 13 s (288 k-points, spin-polarised, light settings) on 4 vCPUs (Intel Xeon), summing to 54 s.", "Our DFT code, r²SCAN relaxation (6 atoms, 400 k-points, 5 steps): 20 s on 4 vCPUs (Intel Xeon).", "Our DFT code, r²SCAN single point with band energies (6 atoms, 400 k-points, bands at 184 k-points): 14 s on 4 vCPUs (Intel Xeon).", "Our DFT code, r²SCAN single point with density of states (6 atoms, 147 k-points, 1,176-point k-mesh for the density of states): 12 s on 4 vCPUs (Intel Xeon).", "Our DFT code, r²SCAN+SOC single point with density of states (6 atoms, 147 k-points, 1,176-point k-mesh for the density of states): 24 s on 16 vCPUs (Intel Xeon).", "Together these used 13 vCPU-minutes."]}}